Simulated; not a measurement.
{"formula": "BaSrTeSe", "space_group": "R3m", "property": "effective masses", "method": {"name": "r²SCAN+rVV10 without spin–orbit coupling or phonons, as the bare bands' conductivity masses, averaged over each edge's carriers at 300 K", "program": "The DFT code and BoltzTraP2 26.3.1", "known_error": "In our tests against HSE06 with spin–orbit coupling, r²SCAN's mean masses were 8% off for the electrons of 12 semiconductors and 13% off for the holes of nine, which were mostly too light."}, "notes": ["A carrier's mass is the harmonic mean over directions.", "The distance to the next band is the least at one k-point, among the states within 0.1 eV of the edge.", "Spin–orbit coupling on its heavy atoms can change the masses markedly.", "Spin–orbit coupling splits a degenerate valence top, and can make the holes' density-of-states mass lighter.", "Coordinates of k are in the reciprocal axes of the conventional cell.", "The remaining notes are on the crystal's structure and ground state.", "The gap in r²SCAN+rVV10 is typically 20 to 30% too narrow, by our tests.", "With spin–orbit coupling a gap in r²SCAN+rVV10 is usually too narrow, so it needn't be nearer the real one than the gap without."], "structure": {"cell": {"a": 4.682, "c": 23.055}, "sites": [["Ba", "3a", 0, 0, 0], ["Sr", "3a", 0, 0, 0.49], ["Te", "3a", 0, 0, 0.2403], ["Se", "3a", 0, 0, 0.7489]], "relaxed_in": "r²SCAN+rVV10", "starting_structure": "a calculated one from the Alexandria database"}, "values": {"electron_mass_mₑ": 0.39, "electron_masses_by_direction_mₑ": {"in the ab plane": 0.39, "along c": 0.4}, "electron_density_of_states_mass_mₑ": 0.98, "effective_density_of_conduction_states_at_300_K_per_cm3": 2.4e+19, "conduction_bottom_at": "zone-boundary point k = (0, 0.5, 1)", "distance_to_the_next_conduction_band_eV": 2.4, "hole_mass_mₑ": 0.75, "hole_masses_by_direction_mₑ": {"in the ab plane": 0.67, "along c": 1.0}, "hole_density_of_states_mass_mₑ": 1.2, "effective_density_of_valence_states_at_300_K_per_cm3": 3.4e+19, "valence_top_at": "Γ", "distance_to_the_next_valence_band_eV": 0.0}, "ground_state": {"method": "r²SCAN+rVV10", "program": "dft", "energy_above_hull_meV_per_atom": 40, "magnetic_order": "none"}, "notes_on_the_results": {"notes": ["Two bands meet at the valence top."]}, "run_times": {"this_property": ["r²SCAN+rVV10 single point with band energies, 4 runs (4 atoms, 64 k-points): from 9 s (bands at 48 k-points) to 26 s (bands at 259 k-points) on 4 vCPUs (AMD EPYC), summing to 78 s.", "r²SCAN+rVV10 single point with band energies, 2 runs (4 atoms, 64 k-points, bands at 320 k-points): 9 to 29 s each on 16 vCPUs.", "BoltzTraP2, band interpolation and Boltzmann transport (4 atoms, 4 bands, 719 irreducible k-points): 39 s on 4 vCPUs (AMD EPYC).", "Together these used 18 vCPU-minutes."]}}